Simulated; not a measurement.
{"formula": "CdSiP2", "space_group": "I-42d", "property": "relaxed structure and ground state", "method": {"name": "r²SCANh", "program": "dft", "in_general": "The crystal is relaxed with density functional theory in a plane-wave PAW code, using r²SCANh, a hybrid of r²SCAN with a tenth of exact exchange, with spin. DFT starts from a learned potential's guess (PET-MAD or PET-OMat) where that lies near the starting structure, and from the starting structure too where the guess goes far. A few collinear magnetic orders are tried wherever a moment survives, and the relaxation keeps the starting symmetry unless such an order lowers it. All this is at 0 K, for perfectly ordered crystals, without zero-point energy, spin–orbit coupling, a Hubbard U or long-range dispersion forces. Here r²SCAN relaxes each crystal first and searches its magnetic orders. r²SCANh then relaxes it again on a coarser k-mesh, and its energy is corrected to the usual mesh by the change that r²SCAN shows between the two. That leaves an error of about 2 meV per atom in an insulator, and up to 20 in a metal. Where both functionals give a crystal no moments and a gap of over 0.15 eV, and r²SCAN shows that the coarser mesh displaces its structure, that is corrected in the same way."}, "values": {"volume_Å3_per_atom": 21.15, "density_g_per_cm3": 3.97, "formation_energy_eV_per_atom": -0.303, "band_gap_eV": 2.07, "least_direct_gap_eV": 2.07, "magnetic_order": "none"}, "structure": {"cell": {"a": 5.686, "c": 10.465}, "sites": [["Cd", "4a", 0, 0, 0], ["Si", "4b", 0, 0, 0.5], ["P", "8d", 0.2964, 0.25, 0.125]], "relaxed_in": "r²SCANh", "starting_structure": "a calculated one from the Open Quantum Materials Database", "before_relaxation": {"space_group": "I-42d", "cell": {"a": 5.714, "c": 10.494}, "sites": [["Cd", "4a", 0, 0, 0], ["Si", "4b", 0, 0, 0.5], ["P", "8d", 0.296, 0.25, 0.125]]}}, "notes_on_the_results": {"notes": ["Relaxed CdSiP₂: space group I-42d, 8 atoms in the primitive cell, 21.15 Å³ per atom, 3.97 g/cm³", "Neighbours: Cd has 4 P at 2.56 Å [CdP₄ tetrahedron, angles 105 to 119°]. Si has 4 P at 2.25 Å [SiP₄ tetrahedron]. P has 2 Si at 2.25 Å (118° apart) and 2 Cd at 2.56 Å. The shortest Cd–Cd distance is 3.86 Å, Cd–Si 3.86 Å and Si–Si 3.86 Å.", "Formation energy: −0.303 eV per atom, from hcp Cd (space group P6_3/mmc), Si (space group Fd-3m) and black P (space group Cmce; measured enthalpies start from red P or else from white P, which lies higher).", "Magnetism: no moments.", "r²SCAN had relaxed the crystal to 21.24 Å³ per atom.", "Band gap (r²SCANh): 2.07 eV, direct, at Γ. On this structure r²SCAN's gap is 1.60 eV, and direct."]}, "run_times": {"this_calculation": ["r²SCAN single point, 4 runs (8 atoms): from 5 s (32 k-points) to 17 s (75 k-points, spin-polarised) on 4 vCPUs (Intel Xeon), summing to 38 s.", "r²SCAN relaxation (8 atoms, 75 k-points, 3 steps): 11 s on 4 vCPUs (Intel Xeon).", "r²SCANh relaxation (8 atoms, 32 k-points, 4 steps): 41 s on 16 vCPUs (AMD EPYC).", "r²SCAN single point with band energies, 2 runs (8 atoms, 75 k-points): 5 s (bands at 11 k-points) and 15 s (bands at 38 k-points) on 4 vCPUs.", "r²SCANh single point with band energies (8 atoms, 75 k-points, bands at 3 k-points): 23 s on 16 vCPUs (AMD EPYC).", "Together these used 22 vCPU-minutes."]}}